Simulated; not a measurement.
{"formula": "TlHoS2", "space_group": "R-3m", "property": "refractive index and optical absorption", "method": {"name": "r²SCAN+rVV10 by independent particles, moved to HSE06's gap, without excitons, local fields, phonons or spin–orbit coupling", "program": "our DFT code"}, "notes": ["The 4f electrons of Ho are held in the core, so every transition from or to them is missing, and the real crystal can absorb light below these onsets.", "The onsets share the error of HSE06's gap. In our tests on six semiconductors with 4f electrons in the core, HSE06's gap was narrower than the measured one, mostly an edge of absorption, by 0.35 eV on average and by up to 0.6.", "Coordinates of k are in the reciprocal axes of the conventional cell.", "The remaining notes are on the crystal's structure and ground state.", "Ho is calculated as trivalent, with its 4f electrons held in the core, so their moment and levels are left out. Its PAW file is pslibrary's, regenerated with an added f projector that was set by agreement with VASP.", "The gap in r²SCAN+rVV10 is typically 20 to 30% too narrow, by our tests.", "With spin–orbit coupling a gap in r²SCAN+rVV10 is usually too narrow, so it needn't be nearer the real one than the gap without.", "The ground state's values with spin–orbit coupling are our DFT code's without it, plus the changes that VASP finds in r²SCAN, since our DFT code can't add it with our PAW files that hold 4f electrons in the core."], "caution": "Some of these results are doubtful; see the notes after them.", "structure": {"cell": {"a": 3.963, "c": 22.383}, "sites": [["Tl", "3a", 0, 0, 0], ["Ho", "3b", 0, 0, 0.5], ["S", "6c", 0, 0, 0.233]], "relaxed_in": "r²SCAN+rVV10", "starting_structure": "a calculated one from the Materials Project"}, "values": {"refractive_index_at_long_wavelengths": 2.59, "electronic_permittivity": 6.73, "refractive_index_at_589_nm": 2.77, "refractive_index_at_589_nm_by_polarisation": {"across c": 2.74, "along c": 2.85}, "birefringence_at_long_wavelengths": 0.087, "birefringence_at_589_nm": 0.108, "abbe_number": null, "onset_of_direct_absorption_at_1_per_μm_eV": 3.25, "onset_above_band_gap_eV": 1.27, "onset_of_direct_absorption_at_10_per_μm_eV": 3.68, "direct_absorption_at_589_nm_per_μm": 0, "efficiency_of_an_ideal_solar_cell_0.5_μm_thick_by_direct_absorption_percent": 1.4}, "ground_state": {"method": "r²SCAN+rVV10", "program": "our DFT code", "energy_above_hull_meV_per_atom": 0, "magnetic_order_without_4f_moments": "none"}, "notes_on_the_results": {"notes": ["Every transition is moved up by 0.37 eV, which makes the least direct gap 3.23 eV, as in HSE06. The band gap in HSE06 is 1.98 eV, and without phonons nothing is absorbed between the two.", "The transition across r²SCAN+rVV10's least direct gap, at the zone-boundary point k = (0.5, 0, 0.5), is allowed: its Kane energy 2|p|²/m is 1.33 eV, as a mean over polarisations (0.75 across c and 2.5 along c).", "The polarisations' onsets lie close together: their spread, from where one reaches 1 per μm to where all do, is 0.06 eV.", "Up to 10 eV, the mean ε₂, smoothed, has peaks of 17 at 4.6 eV and 3.3 at 9.5 eV.", "The mean index rises by 0.1531 from 656 to 486 nm, for an Abbe number of 11.6, which doesn't count, since with phonons the crystal would absorb some of that light across its indirect gap.", "Sunlight (AM1.5G) offers 15.0 mA/cm² above the band gap of 1.98 eV, of which a film 500 nm thick on a mirror, with no reflection at its front, absorbs 0.9 by direct transitions. With only the radiative loss of a perfect absorber with that gap, a film's efficiency would be 1.4%. With so indirect a gap a real film also absorbs with a phonon's help, as silicon does, and could be far more efficient.", "Spin–orbit coupling, which is left out, narrows the least direct gap by an estimated 0.08 eV, and may move the onsets by as much.", "The remaining notes are on the crystal's structure and ground state.", "The ground state's band edges weren't searched for again with spin–orbit coupling, so its gap with that may be too wide."], "on_the_method": {"known_error": "We have no test with 4f electrons held in the core, and in our tests on 54 other crystals with direct gaps over 1.2 eV, it missed the refractive index measured below the gap by 3% on average."}}, "run_times": {"this_property": ["Our DFT code, HSE06 single point with band energies, 2 runs (4 atoms, 100 k-points): 16 s (bands at 1 k-point) and 20 s (bands at 2 k-points) on 16 vCPUs (AMD EPYC).", "Our DFT code, r²SCAN+rVV10 single point with independent-particle optics, 2 runs (4 atoms, 196 k-points): 8 s (1 k-point for the optics, 14 empty bands) and 42 s (25 empty bands) on 4 vCPUs (AMD EPYC).", "Together these used 13 vCPU-minutes."]}}